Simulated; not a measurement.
{"formula": "Al2SbAs", "space_group": "P-4m2", "property": "a dopant's or impurity's charge states, levels and formation energy", "of": {"defect": "interstitial C"}, "series": ["Guests between the atoms in Al2SbAs (P-4m2)", "C between the atoms in different crystals"], "results": {"r²SCAN+rVV10": {"method": {"name": "r²SCAN+rVV10 supercell at one k-point, searched from several starting structures in PBEsol, with more supplied afterwards, corrected for its size, and set against HSE06's band edges, with the energies of the states that are stable or nearly so from a larger supercell of 96 atoms at four k-points", "program": "VASP 6.6.1 for the supercells and the alignment of the band edges, and our DFT code for the host's permittivities, gap in HSE06 and competing phases, with our own scripts for the search, the relaxations and the size correction", "known_error": "As it's run here, against 10 measured levels of interstitials (all in Si or Ge), this method was 0.08 eV off on average, or 7% of the gap (18% at worst), where guessing mid-gap is 27% off. Any that it didn't find in the gap (2) count as at its edge. That passed our mark. The tests of the method as it's run here weren't blind: the calculation, and our rules for which values count, were refined after results on those cases had been seen, though nothing was fitted to them. Formation energies were checked only for 8 interstitial 3d metals in Si, and were 0.43 eV (16%) from measured ones on average, and mostly too low.", "formation_energies": "They are VASP's, all raised by 0.04 eV, which is our DFT code's difference from it on single points at a charge of 0, each with its own elements. That is because VASP's PAW files here are lighter."}, "values": {"host_band_gap_in_HSE06_eV": 1.33, "stable_charges": [1, 0, -1, -2], "transition_levels": [{"charges": "+1/0", "above_valence_band_eV": 0.27, "below_conduction_band_eV": 1.06}, {"charges": "0/-1", "above_valence_band_eV": 0.99, "below_conduction_band_eV": 0.34}, {"charges": "-1/-2", "above_valence_band_eV": 1.2, "below_conduction_band_eV": 0.13}], "formation_energy_with_fermi_level_at_valence_band_top_eV": {"+2": 3.44, "+1": 3.43, "0": 3.69, "-1": 4.68, "-2": 5.88}, "formation_energy_with_fermi_level_in_mid_gap_eV": 3.69, "growth_for_these_energies": {"favours_the_defect": "most", "chemical_potentials_from_elements_at_0_K_eV": {"C": 0.0}, "in_equilibrium_with": ["elemental C"]}, "unpaired_electrons": {"+1": 1, "0": 0, "-1": 1, "-2": 0}, "capture_of_a_carrier": {"check_of_the_relaxation_energy": {"method": "r²SCAN+rVV10 in VASP, on its own structures, corrected for each cell's size", "in_the_first_supercell_at_one_k_point_eV": 0.34, "in_96_atoms_with_four_k_points_eV": 0.36}, "charge_before": -1, "captures": "hole", "zero_phonon_line_eV": 0.99, "relaxation_energy_eV": 0.34, "mean_phonon_energy_meV": 32, "huang_rhys_factor": 10.6, "classical_barrier_to_nonradiative_capture_eV": 0.31, "emission_peak_if_radiative_eV": 0.65, "emission_width_at_300_K_eV": 0.33}}, "bader_charges": {"method": "Bader's partition of r²SCAN+rVV10's density in our DFT code, on VASP's structures and spins, in units of e. They are usually much smaller than formal charges.", "by_the_cell's_charge": {"+1": {"guest": -1.7, "nearest_neighbours": [{"element": "Al", "count": 2, "mean_charge": 2.1, "in_the_perfect_crystal": 1.98}, {"element": "As", "count": 1, "mean_charge": -0.38, "in_the_perfect_crystal": -2.06}]}, "0": {"guest": -1.86, "nearest_neighbours": [{"element": "Al", "count": 2, "mean_charge": 2.11, "in_the_perfect_crystal": 1.98}, {"element": "As", "count": 1, "mean_charge": -0.64, "in_the_perfect_crystal": -2.06}]}, "−1": {"guest": -1.88, "nearest_neighbours": [{"element": "Al", "count": 2, "mean_charge": 2.12, "in_the_perfect_crystal": 1.98}, {"element": "As", "count": 1, "mean_charge": -0.99, "in_the_perfect_crystal": -2.06}]}, "−2": {"guest": -2.95, "nearest_neighbours": [{"element": "Al", "count": 4, "mean_charge": 2.04, "in_the_perfect_crystal": 1.98}]}}}, "second_code": {"method": "Our DFT code repeated the stable states in r²SCAN+rVV10 as single points on VASP's structures and spins, with its own PAW files and its own energies of the elements. It then searched each for a lower electronic state, with the spin free and the atoms held. The structures, the band edges, any change in a larger supercell and any hydrogen-like estimate are taken from the first calculation, so those aren't checked.", "levels_above_valence_band": {"(+1/0)": {"VASP_eV": 0.27, "dft_eV": 0.27, "difference_as_percent_of_the_gap": 0.3}, "(0/−1)": {"VASP_eV": 0.99, "dft_eV": 1.0, "difference_as_percent_of_the_gap": 0.8}, "(−1/−2)": {"VASP_eV": 1.2, "dft_eV": 1.21, "difference_as_percent_of_the_gap": 1.0}}, "formation_energy_from_the_elements_in_mid_gap": {"VASP_eV": 3.66, "dft_eV": 3.69, "difference_as_percent": 1.0}, "search_by_charge": {"+1": "It found no state more than 0.05 eV lower.", "0": "It found no state more than 0.05 eV lower.", "−1": "It found no state more than 0.05 eV lower.", "−2": "It found no state more than 0.05 eV lower."}}, "g0w0": {"method": "Our DFT code ran G₀W₀ from r²SCAN, without spin–orbit coupling, on the host's own cell, with a k-mesh of 4×4×3, and on the defect's closed shells, with the supercell's 48 sites and one k-point. A closed shell's quasiparticle gives the level with the atoms held, and our own code corrects that for the cell's size, taking its charge as a point. VASP's energy of the relaxation that follows is added where an electron leaves, and subtracted where one arrives. A level that takes several electrons at once is the mean of its steps. These levels weren't converged in the cell's size or checked against measurements, and a d or f level can depend strongly on the functional from which G₀W₀ starts.", "host's_gap_eV": 1.6, "levels": {"(+1/0)": {"r²SCAN+rVV10's_level_as_percent_of_HSE06's_gap": 20, "G₀W₀'s_level_above_its_valence_band_eV": 0.32, "as_percent_of_its_gap": 20, "steps": [{"from_charge": 0, "to_charge": 1, "G₀W₀'s_level_with_the_atoms_held_eV": -0.02, "r²SCAN+rVV10's_relaxation_energy_eV": 0.22, "change_in_a_larger_supercell_eV": 0.11}]}, "(0/−1)": {"r²SCAN+rVV10's_level_as_percent_of_HSE06's_gap": 74, "G₀W₀'s_level_above_its_valence_band_eV": 1.17, "as_percent_of_its_gap": 73, "steps": [{"from_charge": 0, "to_charge": -1, "G₀W₀'s_level_with_the_atoms_held_eV": 1.57, "r²SCAN+rVV10's_relaxation_energy_eV": 0.3, "change_in_a_larger_supercell_eV": -0.11}]}, "(−1/−2)": {"r²SCAN+rVV10's_level_as_percent_of_HSE06's_gap": 90, "G₀W₀'s_level_above_its_valence_band_eV": 1.33, "as_percent_of_its_gap": 83, "steps": [{"from_charge": -2, "to_charge": -1, "G₀W₀'s_level_with_the_atoms_held_eV": 0.96, "r²SCAN+rVV10's_relaxation_energy_eV": 0.38, "change_in_a_larger_supercell_eV": -0.01}]}}}}, "HSE06": {"method": {"name": "HSE06 supercell at one k-point, with the atoms relaxed from where r²SCAN+rVV10 left them after a search in PBEsol, and from the structures that were supplied afterwards, and corrected for its size, with r²SCAN+rVV10's changes of energy in a larger supercell of 96 atoms at four k-points", "program": "Our DFT code, after the semilocal runs in VASP 6.6.1, with our own scripts for the search, the relaxations and the size correction", "known_error": "As it's run here, against 9 measured levels of interstitials (all in Si or Ge), this method was 0.13 eV off on average, or 12% of the gap (28% at worst), where guessing mid-gap is 26% off. Any that it didn't find in the gap (2) count as at its edge. That missed our pass mark, since it lacked over a fifth of the levels. It gave no value for 1 more. The tests of the method as it's run here weren't blind: the calculation, and our rules for which values count, were refined after results on those cases had been seen, though nothing was fitted to them."}, "values": {"host_band_gap_eV": 1.34, "stable_charges": [1, 0, -1, -2], "transition_levels": [{"charges": "+1/0", "above_valence_band_eV": 0.16, "below_conduction_band_eV": 1.18}, {"charges": "0/-1", "above_valence_band_eV": 0.95, "below_conduction_band_eV": 0.39}, {"charges": "-1/-2", "above_valence_band_eV": 1.14, "below_conduction_band_eV": 0.2}], "capture_of_a_carrier": {"check_of_the_relaxation_energy": {"method": "r²SCAN+rVV10 in VASP, on its own structures, corrected for each cell's size", "in_the_first_supercell_at_one_k_point_eV": 0.34, "in_96_atoms_with_four_k_points_eV": 0.36}, "charge_before": -1, "captures": "hole", "zero_phonon_line_eV": 0.95, "relaxation_energy_eV": 0.39, "mean_phonon_energy_meV": 35, "huang_rhys_factor": null, "classical_barrier_to_nonradiative_capture_eV": 0.2, "emission_peak_if_radiative_eV": 0.56, "emission_width_at_300_K_eV": 0.36}}}, "DD-RSH-CAM": {"method": {"name": "DD-RSH-CAM supercell at one k-point, with the atoms relaxed from where r²SCAN+rVV10 left them after a search in PBEsol, and from the structures that were supplied afterwards, and corrected for its size, with r²SCAN+rVV10's changes of energy in a larger supercell of 96 atoms at four k-points", "program": "Our DFT code, after the semilocal runs in VASP 6.6.1, with our own scripts for the search, the relaxations and the size correction", "known_error": "As it's run here, against 9 measured levels of interstitials (all in Si or Ge), this method was 0.23 eV off on average, or 20% of the gap (54% at worst), and mostly too high, where guessing mid-gap is 26% off. Any that it didn't find in the gap (2) count as at its edge. That missed our pass mark, since it lacked over a fifth of the levels. It gave no value for 1 more. The tests of the method as it's run here weren't blind: the calculation, and our rules for which values count, were refined after results on those cases had been seen, though nothing was fitted to them."}, "values": {"host_band_gap_eV": 1.42, "stable_charges": [2, 1, 0, -1, -2], "transition_levels": [{"charges": "+2/+1", "above_valence_band_eV": 0.06, "below_conduction_band_eV": 1.36}, {"charges": "+1/0", "above_valence_band_eV": 0.23, "below_conduction_band_eV": 1.2}, {"charges": "0/-1", "above_valence_band_eV": 0.97, "below_conduction_band_eV": 0.45}, {"charges": "-1/-2", "above_valence_band_eV": 1.19, "below_conduction_band_eV": 0.24}], "capture_of_a_carrier": {"check_of_the_relaxation_energy": {"method": "r²SCAN+rVV10 in VASP, on its own structures, corrected for each cell's size", "in_the_first_supercell_at_one_k_point_eV": 0.34, "in_96_atoms_with_four_k_points_eV": 0.36}, "charge_before": -1, "captures": "hole", "zero_phonon_line_eV": 0.97, "relaxation_energy_eV": 0.38, "mean_phonon_energy_meV": 34, "huang_rhys_factor": null, "classical_barrier_to_nonradiative_capture_eV": 0.23, "emission_peak_if_radiative_eV": 0.59, "emission_width_at_300_K_eV": 0.35}}}}, "agreement": "The functionals r²SCAN+rVV10, HSE06 and DD-RSH-CAM agree that this defect can turn positive (a donor level) or negative (an acceptor level), but not on its charges: in r²SCAN+rVV10 and HSE06 it is stable at a charge of +1, 0, −1 and −2; in DD-RSH-CAM at +2, +1, 0, −1 and −2. A level counts here however deep it is, and needn't dope the crystal. Of the levels that can be compared, (+1/0) differs most: r²SCAN+rVV10, HSE06 and DD-RSH-CAM put it 20%, 12% and 16% of the way up their gaps, and differ by 8% of the gap. These results aren't independent: they share the structures that were supplied, the hybrids otherwise start from r²SCAN+rVV10's structures and spins, or from each other's, and try no other charge, and r²SCAN+rVV10 takes HSE06's band edges.", "formation_energy_from_the_elements_in_mid_gap": {"about": "The guest comes from its element at 0 K, and any atom that it replaces returns to its own, so no compound limits their chemical potentials. The Fermi level is in the middle of HSE06's gap, and each method has its own lowest charge there. The elements have r²SCAN's structures and magnetic orders in each method, but for weak moments and moves worth under 0.05 eV, and any change that r²SCAN found in a larger supercell is added in each. Unless it's noted otherwise, the r²SCAN and rev-vdW-DF2 values are VASP's, shifted by our DFT code's difference from it on single points in r²SCAN. The HSE06 value comes from the same code and supercells as its levels, with no dispersion forces. The rev-vdW-DF2 value comes from single points in VASP on r²SCAN's structures and spins, at each charge within 0.5 eV of the lowest in r²SCAN. HSE06's and rev-vdW-DF2's formation energies haven't been checked against measurements.", "r²SCAN+rVV10": {"program": "VASP, shifted towards our DFT code", "charge": 0, "energy_eV": 3.69}, "HSE06": {"program": "our DFT code", "charge": 0, "energy_eV": 3.94, "by_charge_with_fermi_level_at_valence_band_top_eV": {"+1": 3.77, "0": 3.94, "−1": 4.89, "−2": 6.03}}, "rev-vdW-DF2": {"program": "VASP, shifted towards our DFT code", "charge": 0, "energy_eV": 3.56}, "agreement": {"on_the_sign": "they agree", "spread_eV": 0.38, "spread_as_percent_of_the_mean_size": 10}}, "explaining_quantities": {"about": "These are for the first supercell, and the charges that came out stable, except those whose energy is only an estimate. Each functional relaxes from the last one's structure, and stops once it's predicted to gain under 8 meV more (16 in r²SCAN, after its first step), so distances may be a few hundredths of an Å off its own minimum, or still the last one's. One k-point can split bonds that should be equal, by as much as 6% for a soft centre in a narrow gap, and so a splitting of that size doesn't show a real distortion. A guest's move off its site may be false too. Orbitals are Kohn–Sham ones at the supercell's one k-point, which misses the band edges, and count from that functional's own valence-band top with no correction for the cell's charge, so they aren't transition levels. The nearest atoms needn't all be bonded.", "host_band_edges_on_r²SCAN+rVV10's_structure_with_the_mean_potentials_aligned": {"r²SCAN+rVV10": {"valence_band_top_eV": 0.0, "conduction_band_bottom_eV": 1.02}, "HSE06": {"valence_band_top_eV": -0.25, "conduction_band_bottom_eV": 1.08}}, "host_static_permittivity_in_r²SCAN_principal_values": [11.1, 11.1, 11.2], "r²SCAN+rVV10": {"moments_and_shares": "within VASP's atomic spheres", "by_charge": {"+1": {"nearest_atoms_Å": {"As": [1.83], "Al": [1.97, 1.98], "Sb": [3.58]}, "largest_move_of_a_host_atom_Å": 0.82, "the_cell's_moment_μB": 1, "moment_on_the_guest_μB": 0.29, "highest_filled_orbital": {"eV": -0.34, "percent_on_the_guest": 0}, "lowest_empty_orbital": {"eV": 0.22, "percent_on_the_guest": 20}}, "0": {"nearest_atoms_Å": {"As": [1.84], "Al": [1.94, 1.94], "Sb": [3.48]}, "largest_move_of_a_host_atom_Å": 0.78, "the_cell's_moment_μB": 0, "highest_filled_orbital": {"eV": -0.15, "percent_on_the_guest": 29}, "lowest_empty_orbital": {"eV": 0.94, "percent_on_the_guest": 30}}, "-1": {"nearest_atoms_Å": {"Al": [1.91, 1.93, 3.42], "As": [1.92]}, "largest_move_of_a_host_atom_Å": 0.9, "the_cell's_moment_μB": 1, "moment_on_the_guest_μB": 0.32, "highest_filled_orbital": {"eV": 0.53, "percent_on_the_guest": 20}, "lowest_empty_orbital": {"eV": 1.5, "percent_on_the_guest": 34}}, "-2": {"nearest_atoms_Å": {"Al": [1.99, 1.99, 2.02, 2.02]}, "largest_move_of_a_host_atom_Å": 3.82, "the_cell's_moment_μB": 0, "highest_filled_orbital": {"eV": 0.28, "percent_on_the_guest": 2}, "lowest_empty_orbital": {"eV": 1.62, "percent_on_the_guest": 1}}}}, "HSE06": {"moments_and_shares": "Hirshfeld's and Voronoi's, in our DFT code", "by_charge": {"+1": {"nearest_atoms_Å": {"As": [1.82], "Al": [1.98, 1.99], "Sb": [3.58]}, "largest_move_of_a_host_atom_Å": 0.82, "the_cell's_moment_μB": 1, "moment_on_the_guest_μB": 0.44, "highest_filled_orbital": {"eV": -0.37, "percent_on_the_guest": 0}, "lowest_empty_orbital": {"eV": 0.58, "percent_on_the_guest": 20}}, "0": {"nearest_atoms_Å": {"As": [1.83], "Al": [1.94, 1.95], "Sb": [3.48]}, "largest_move_of_a_host_atom_Å": 0.77, "the_cell's_moment_μB": 0, "highest_filled_orbital": {"eV": -0.22, "percent_on_the_guest": 25}, "lowest_empty_orbital": {"eV": 1.38, "percent_on_the_guest": 25}}, "-1": {"nearest_atoms_Å": {"As": [1.91], "Al": [1.92, 1.94, 3.42]}, "largest_move_of_a_host_atom_Å": 0.9, "the_cell's_moment_μB": 1, "moment_on_the_guest_μB": 0.5, "highest_filled_orbital": {"eV": 0.5, "percent_on_the_guest": 15}, "lowest_empty_orbital": {"eV": 1.85, "percent_on_the_guest": 26}}, "-2": {"nearest_atoms_Å": {"Al": [1.99, 2.0, 2.02, 2.03]}, "largest_move_of_a_host_atom_Å": 3.83, "the_cell's_moment_μB": 0, "highest_filled_orbital": {"eV": 0.28, "percent_on_the_guest": 2}, "lowest_empty_orbital": {"eV": 1.96, "percent_on_the_guest": 1}}}}, "DD-RSH-CAM": {"moments_and_shares": "Hirshfeld's and Voronoi's, in our DFT code", "by_charge": {"+2": {"nearest_atoms_Å": {"Al": [1.99, 2.06, 2.06, 2.09]}, "largest_move_of_a_host_atom_Å": 3.06, "the_cell's_moment_μB": 0, "highest_filled_orbital": {"eV": -0.27, "percent_on_the_guest": 0}, "lowest_empty_orbital": {"eV": 1.25, "percent_on_the_guest": 8}}, "+1": {"nearest_atoms_Å": {"As": [1.82], "Al": [1.98, 1.99], "Sb": [3.58]}, "largest_move_of_a_host_atom_Å": 0.81, "the_cell's_moment_μB": 1, "moment_on_the_guest_μB": 0.46, "highest_filled_orbital": {"eV": -0.37, "percent_on_the_guest": 0}, "lowest_empty_orbital": {"eV": 0.68, "percent_on_the_guest": 18}}, "0": {"nearest_atoms_Å": {"As": [1.83], "Al": [1.94, 1.95], "Sb": [3.47]}, "largest_move_of_a_host_atom_Å": 0.77, "the_cell's_moment_μB": 0, "highest_filled_orbital": {"eV": -0.22, "percent_on_the_guest": 25}, "lowest_empty_orbital": {"eV": 1.5, "percent_on_the_guest": 25}}, "-1": {"nearest_atoms_Å": {"As": [1.91], "Al": [1.91, 1.94, 3.42]}, "largest_move_of_a_host_atom_Å": 0.9, "the_cell's_moment_μB": 1, "moment_on_the_guest_μB": 0.52, "highest_filled_orbital": {"eV": 0.47, "percent_on_the_guest": 14}, "lowest_empty_orbital": {"eV": 1.95, "percent_on_the_guest": 18}}, "-2": {"nearest_atoms_Å": {"Al": [1.99, 2.0, 2.02, 2.02]}, "largest_move_of_a_host_atom_Å": 3.83, "the_cell's_moment_μB": 0, "highest_filled_orbital": {"eV": 0.26, "percent_on_the_guest": 2}, "lowest_empty_orbital": {"eV": 2.03, "percent_on_the_guest": 1}}}}}, "structure": {"host": {"relaxed_in": "r²SCAN+rVV10", "relaxed_by": "our DFT code", "cell": {"a": 4.179, "c": 5.918}, "sites": [["Al", "2g", 0, 0.5, 0.2691], ["Sb", "1a", 0, 0, 0], ["As", "1c", 0.5, 0.5, 0.5]], "starting_structure": "an ordered model of a disordered alloy, made by putting other elements into a structure from the Materials Project or the Crystallography Open Database and relaxing it with the learned potential PET-OMat"}, "defect_in_r²SCAN+rVV10": {"supercell_vectors_Å": [[-4.179, -8.358, -5.918], [4.179, -8.358, 5.918], [-8.358, 4.179, 5.918]], "the_16_nearest_atoms_from_the_guest_by_charge_Å": {"+1": [["As", 1.27, 1.31, -0.02], ["Al", 0.52, -1.46, 1.22], ["Al", -1.48, 0.51, -1.21], ["Sb", -1.4, -1.43, -2.97], ["Sb", -1.42, -1.39, 3.0], ["Al", 0.7, 3.24, 1.45], ["Al", 3.24, 0.75, -1.47], ["As", -3.57, 0.7, 0.06], ["As", 0.76, -3.57, 0.01], ["Al", -1.31, -3.51, -1.35], ["Al", -3.49, -1.4, 1.39], ["Sb", -1.33, 2.68, -2.83], ["Sb", 2.68, -1.36, 2.82], ["Sb", 2.8, -1.38, -2.9], ["Sb", -1.39, 2.8, 2.95], ["Al", -3.49, 2.81, 1.37]], "0": [["As", 1.29, 1.31, -0.05], ["Al", 0.59, -1.47, 1.11], ["Al", -1.5, 0.59, -1.09], ["Sb", -1.38, -1.34, -2.91], ["Sb", -1.33, -1.38, 2.95], ["Al", 0.72, 3.23, 1.32], ["Al", 3.3, 0.75, -1.31], ["As", -3.63, 0.73, 0.1], ["As", 0.82, -3.62, 0.0], ["Al", -1.23, -3.49, -1.38], ["Al", -3.44, -1.38, 1.39], ["Sb", -1.31, 2.71, -2.79], ["Sb", 2.72, -1.32, 2.78], ["Sb", 2.85, -1.34, -2.83], ["Sb", -1.32, 2.81, 2.92], ["Al", 0.74, -1.31, -4.44]], "-1": [["Al", 0.64, -1.4, 1.13], ["As", 1.15, 1.44, -0.52], ["Al", -1.41, 0.55, -1.21], ["Al", 0.88, 3.08, 1.22], ["Sb", -1.29, -1.41, 2.94], ["Sb", -1.31, -1.36, -3.03], ["As", -3.54, 0.73, -0.01], ["As", 0.88, -3.54, -0.05], ["Al", 3.28, 0.83, -1.42], ["Al", -3.36, -1.36, 1.32], ["Al", -1.16, -3.46, -1.45], ["Sb", 2.81, -1.32, 2.73], ["Sb", -1.26, 2.68, -2.9], ["Sb", -1.22, 2.79, 2.82], ["Sb", 2.93, -1.31, -2.93], ["Al", -3.39, 2.83, 1.31]], "-2": [["Al", -0.08, 1.56, 1.22], ["Al", 0.0, -1.64, 1.14], ["Al", 1.71, 0.12, -1.08], ["Al", -1.69, 0.13, -1.11], ["As", -0.06, -3.91, 0.0], ["As", -0.91, 3.78, 0.85], ["Sb", 2.07, -1.85, -2.87], ["Sb", -2.05, -1.84, -2.9], ["As", -4.02, 0.19, 0.02], ["Sb", -2.03, -1.95, 2.92], ["Sb", 1.97, -1.96, 2.96], ["As", 4.08, 0.12, -0.01], ["Sb", 2.04, 2.2, -2.78], ["Sb", 1.97, 2.2, 2.86], ["Sb", -2.07, 2.21, -2.81], ["Sb", -2.09, 2.05, 3.06]]}}}, "notes": {"on all the methods": ["Charges from +4 to −2 were calculated, in a supercell of 48 atoms whose images lie 11.1 Å apart. There, at one mean-value k-point, away from Γ, VASP relaxed 190 defect structures with PBEsol, and then, with r²SCAN+rVV10, the best at each charge that the defect held. A relaxation stops, often at its first step in the second functional, once it is predicted to gain under 4 meV more in the first or 8 meV in the second (16 after its first step), and that gain is counted. One that runs out of steps may have up to 50 meV left. The size correction (after Kumagai and Oba) uses a static permittivity of 11.1 to 11.2 by axis. Of the structures in PBEsol, 120 began from random places, at charges of +2, +1, 0, −1 and −2. An earlier best structure at each such charge was also relaxed further in PBEsol, towards a tolerance of 0.2 meV. Where PBEsol left other forms near the best there, the lowest few were relaxed in r²SCAN+rVV10 too. Last, five in PBEsol began from the best structure of a nearby charge. That stage, with its finds carried to nearby charges, lowered the first supercell's own state by 0.14 eV at +2. Since the first supercell's size can decide between close structures, two more of them, at charges of +1 and −1, were relaxed in r²SCAN+rVV10 in a larger one too. No clearly lower state came of that. After all that, two more structures were supplied, since other runs of ours suggested a lower state or a further stable charge. At +2 there was one that we had reached by relaxations, at this charge or others, from a starting structure with the guest in a host atom's place and that atom beside it. At −2 there was one that we had reached by relaxations, at this charge or others, from a structure that our searches by DFT had found for another guest in this crystal. Each was relaxed in r²SCAN+rVV10 in the first supercell and, if it was sound there, in the larger one, which decides. That lowered r²SCAN+rVV10's own state by 0.31 eV at +2 and 0.32 eV at −2. Each form that we had reached so was also tried in PBEsol at any nearby charge where it seemed promising, and only the best were supplied.", "But for what was supplied, only its likeliest places and some random ones were calculated, so a lower one may have been missed.", "A guest that takes a host atom's site, and leaves that atom between the others, can count as this defect too, but the search often misses such forms. The values aren't compared with those of the two as separate defects, which may cost less.", "At a charge of −2 it has in effect taken one As's site in the first supercell, so the atom without a site is the host's.", "Only the nearest neighbours are listed, so longer bonds may be left out.", "Every value leaves out spin–orbit coupling, which in r²SCAN+rVV10 narrows the host's gap by 0.17 eV (17%).", "The host was relaxed with its symmetry kept. On a coarser k-mesh that both codes took, VASP's gap with the supercell's PAW files differs from our DFT code's in HSE06 by +0.025 eV (+1.9%), and in DD-RSH-CAM by +0.101 eV (+7.2%). The conduction-band bottom is set by our DFT code's gap, so depths below it from VASP's cells would change by as much against VASP's own.", "DD-RSH-CAM's share of exact exchange comes from the electronic permittivity in r²SCAN, and wasn't made self-consistent. Fitted to the screening in the random-phase approximation on r²SCAN's bands, its inverse range is 1.17 Å⁻¹.", "The search can still miss a lower structure. In 91 settled defects of a random sample, twelve further random starting structures at each charge that they held lowered the least energy at some Fermi level by over 0.1 eV in 11, in r²SCAN's first supercell. The median of those falls was 0.4 eV (17% of the gap), and the largest 1.9 eV. Counting unstable charges too, 27 of 424 states fell by over 0.1 eV. This record's search had one more round than was tested there, and how often that still misses a structure wasn't measured.", "At a charge of +2, the search's last stage replaced its earlier state, for a gain of under 0.5 eV. That earlier state could still be the lower in a larger supercell or a hybrid.", "To scale any error here, 0.1 eV is 7.5% of this crystal's gap in HSE06. The tests and other runs of ours that the methods' notes cite mostly used earlier builds of the programs."], "on r²SCAN+rVV10": ["Aligned by the mean electrostatic potential, HSE06's valence-band top lies 0.25 eV below r²SCAN+rVV10's, and its conduction-band bottom 0.06 eV above r²SCAN+rVV10's, whose gap is 1.02 eV with the supercell's settings. Unless it is said below, a deep level stays put while those edges move, so its depth changes by that edge's shift.", "With r²SCAN+rVV10, VASP also relaxed the states that are stable or nearly so in a larger supercell, of 96 atoms whose images lie 14.5 Å apart, and corrected them likewise. That changed their energies by +0.07 eV at +2, +0.03 eV at +1, +0.14 eV at 0, +0.03 eV at −1 and +0.02 eV at −2. In that cell they and the perfect crystal were last relaxed with four k-points in place of one, which by itself changed their energies by up to 0.14 eV. The results include those changes, while the structures and the relaxation that follows a capture are the first cell's. Any other charge takes the change of the nearest one that was repeated. Counting from the valence-band top, the first cell alone gave (+2/+1) at 0.02 eV; (+1/0) at 0.16 eV; (0/−1) at 1.10 eV; (−1/−2) at 1.21 eV. A still larger cell might move (+1/0), (0/−1) and the formation energy by up to as much again, either way.", "At a charge of +1, with one unpaired electron and 72% of the atoms' spin on one C and one As, it has 1 As at 1.83 Å and 2 Al at 1.98 Å, and one As atom has moved 0.8 Å away from it. At a charge of 0, it has 1 As at 1.84 Å and 2 Al at 1.94 Å, and one As atom has moved 0.8 Å away from it. At a charge of −1, with one unpaired electron and 64% of the atoms' spin on one C, it has 2 Al at 1.92 Å and 1 As at 1.92 Å, and one As atom has moved 0.9 Å away from it. At a charge of −2, it has 4 Al at 1.99 to 2.02 Å, and one As atom has moved 3.8 Å away from it, and two As have formed a bond of 2.44 Å.", "At a charge of +2 it or the atoms near it can rearrange, but the best such structure that was found misses being stable by 0.02 eV where it comes nearest: it has 4 Al at 2.00 to 2.09 Å, and one Sb atom has moved 3.1 Å away from it, and one As and one Sb have formed a bond of 2.65 Å.", "At a charge of −1 the defect can capture a hole from the valence-band top, which frees 0.99 eV. The atoms then move, by 4.9 amu^½ Å in mass-weighted distance, and give 0.34 eV to phonons, so the emission peaks at 0.65 eV. Of that relaxation, 0.03 eV is the correction for the cell's size, mostly for the ions' polarisation beyond it. The motion and its forces are only those within the cell. By the forces that set off that motion, the phonons' mean energy is 32 meV, and so the Huang–Rhys factor is 11. That makes the band 0.25 eV wide at half its height in the cold, and 0.33 eV at 300 K. The two states' parabolas cross 0.31 eV up, which is the classical barrier to capture without light. Any error in HSE06's gap passes into these energies. Stiff modes rule the phonons' mean energy, so the Huang–Rhys factor is a lower bound. In our tests of an earlier version of this method in GaN, emission peaks were 0.15 to 0.9 eV too low, or 4 to 26% of its gap.", "That near the conduction-band bottom, and at so high a charge, (−1/−2) may not lie in the gap at all, given the error of the correction for the cell's size.", "The charge −1 is stable by only 0.11 eV, which is within this method's error, so it may not be stable at all.", "The chemical potentials rest on energies at 0 K in r²SCAN+rVV10, by our DFT code, of the elements, the host and any competing phases, each relaxed within its symmetry and searched for lower magnetic states in small cells. Those phases were picked from lists of known and predicted crystals by earlier calculations and learned potentials' estimates, so one may have been missed. Unmeasured cells that seem to be only the host with a little of the guest weren't counted."], "on HSE06": ["Our DFT code then relaxed the perfect cell and seven of the defect's structures in HSE06, on the same lattice but without dispersion forces. The perfect cell's atoms moved by up to 0.01 Å, which gained 0.01 eV, and the defect's structures were given the same moves beforehand. The valence-band top and the gap of 1.34 eV are HSE06's by our DFT code for the crystal's own cell, whose atoms were relaxed likewise, but on a k-mesh and with its symmetry kept. That widened the gap by 0.01 eV.", "At each structure's end our DFT code searched for a lower electronic state, with the net spin free. The atoms were held in that search, so it can miss a state that is lower only once they have moved. For the states that count it found none more than 0.03 eV lower.", "Last, this hybrid relaxed the defect straight from each supplied structure. At +2 and −2 that gave the state that counts, whose gain on relaxing is from there.", "With r²SCAN+rVV10, VASP also relaxed the states that are stable or nearly so in a larger supercell, of 96 atoms whose images lie 14.5 Å apart, and corrected them likewise. That changed their energies by +0.07 eV at +2, +0.03 eV at +1, +0.14 eV at 0, +0.03 eV at −1 and +0.02 eV at −2. In that cell they and the perfect crystal were last relaxed with four k-points in place of one, which by itself changed their energies by up to 0.14 eV. HSE06 wasn't run in that cell, and its energies at those charges are given the same changes. A still larger cell might move a level by up to as much again, either way. Any other charge takes the change of the nearest one that was repeated.", "As the Fermi level rises through the gap, the defect's charge goes from +1 to 0, then −1, then −2. (+1/0) lies 0.16 eV above the valence-band top and 1.18 eV below the conduction-band bottom. (0/−1) lies 0.95 eV above the valence-band top and 0.39 eV below the conduction-band bottom. (−1/−2) lies 1.14 eV above the valence-band top and 0.20 eV below the conduction-band bottom.", "Counting from the valence-band top, the study from r²SCAN+rVV10's energies, in HSE06's gap of 1.33 eV on r²SCAN's structure, has (+1/0) at 0.27 eV; (0/−1) at 0.99 eV; (−1/−2) at 1.20 eV.", "At a charge of +1, with one unpaired electron and 65% of the atoms' spin on one C and one As, it has 1 As at 1.82 Å and 2 Al at 1.99 Å, and one As atom has moved 0.8 Å away from it. At a charge of 0, it has 1 As at 1.83 Å and 2 Al at 1.95 Å, and one As atom has moved 0.8 Å away from it. At a charge of −1, with one unpaired electron and 50% of the atoms' spin on one C, it has 1 As at 1.91 Å and 2 Al at 1.93 Å, and one As atom has moved 0.9 Å away from it. At a charge of −2, it has 4 Al at 1.99 to 2.03 Å, and one As atom has moved 3.8 Å away from it, and two As have formed a bond of 2.44 Å.", "At a charge of +2 it can rearrange, but the best such structure that was found misses being stable by 0.02 eV where it comes nearest: it has 4 Al at 1.99 to 2.09 Å, and one Sb atom has moved 3.1 Å away from it, and one As and one Sb have formed a bond of 2.63 Å.", "The defect's own relaxation in HSE06 gained 0.02 eV at +2, 0.02 eV at +1, 0.01 eV at 0, 0.01 eV at −1 and 0.01 eV at −2.", "At a charge of −1 the defect can capture a hole from the valence-band top, which frees 0.95 eV. The atoms then move, by 5.2 amu^½ Å in mass-weighted distance, and give 0.39 eV to phonons, so the emission peaks at 0.56 eV. Of that relaxation, 0.03 eV is the correction for the cell's size, mostly for the ions' polarisation beyond it. The motion and its forces are only those within the cell. By the forces that set off that motion, the phonons' mean energy is 35 meV. That makes the band 0.28 eV wide at half its height in the cold, and 0.36 eV at 300 K. The two states' parabolas cross 0.20 eV up, which is the classical barrier to capture without light. Any error in HSE06's gap passes into these energies. Stiff modes rule the phonons' mean energy, and far softer ones the atoms' motion, so that Huang–Rhys factor can't be trusted. This hybrid's light, as it's calculated here, wasn't checked against measurement.", "That near the conduction-band bottom, and at so high a charge, (−1/−2) may not lie in the gap at all, given the error of the correction for the cell's size.", "The charge −1 is stable by only 0.09 eV, which is within this method's error, so it may not be stable at all."], "on DD-RSH-CAM": ["Our DFT code then relaxed the perfect cell and seven of the defect's structures in DD-RSH-CAM, on the same lattice but without dispersion forces. The perfect cell's atoms moved by up to 0.01 Å, which gained 0.01 eV, and the defect's structures were given the same moves beforehand. The valence-band top and the gap of 1.42 eV are DD-RSH-CAM's by our DFT code for the crystal's own cell, whose atoms were relaxed likewise, but on a k-mesh and with its symmetry kept. That widened the gap by 0.01 eV. DD-RSH-CAM's share of exact exchange falls from 100% at short range to 11% at long range, which is the inverse of the crystal's electronic permittivity, and is half way between at 0.4 Å.", "At each structure's end our DFT code searched for a lower electronic state, with the net spin free. The atoms were held in that search, so it can miss a state that is lower only once they have moved. For the states that count it found none more than 0.03 eV lower.", "Last, this hybrid relaxed the defect straight from each supplied structure. At +2 and −2 that gave the state that counts, whose gain on relaxing is from there.", "With r²SCAN+rVV10, VASP also relaxed the states that are stable or nearly so in a larger supercell, of 96 atoms whose images lie 14.5 Å apart, and corrected them likewise. That changed their energies by +0.07 eV at +2, +0.03 eV at +1, +0.14 eV at 0, +0.03 eV at −1 and +0.02 eV at −2. In that cell they and the perfect crystal were last relaxed with four k-points in place of one, which by itself changed their energies by up to 0.14 eV. DD-RSH-CAM wasn't run in that cell, and its energies at those charges are given the same changes. A still larger cell might move a level by up to as much again, either way. Any other charge takes the change of the nearest one that was repeated.", "As the Fermi level rises through the gap, the defect's charge goes from +2 to +1, then 0, then −1, then −2. (+2/+1) lies 0.06 eV above the valence-band top and 1.36 eV below the conduction-band bottom. (+1/0) lies 0.23 eV above the valence-band top and 1.20 eV below the conduction-band bottom. (0/−1) lies 0.97 eV above the valence-band top and 0.45 eV below the conduction-band bottom. (−1/−2) lies 1.19 eV above the valence-band top and 0.24 eV below the conduction-band bottom.", "Counting from the valence-band top, the study from r²SCAN+rVV10's energies, in HSE06's gap of 1.3 eV, has (+1/0) at 0.27 eV; (0/−1) at 0.99 eV; (−1/−2) at 1.20 eV. That puts (+1/0) 1.07 eV, (0/−1) 0.34 eV and (−1/−2) 0.13 eV below HSE06's conduction-band bottom.", "At a charge of +2, it has 4 Al at 1.99 to 2.09 Å, and one Sb atom has moved 3.1 Å away from it, and one As and one Sb have formed a bond of 2.63 Å. At a charge of +1, with one unpaired electron and 65% of the atoms' spin on one C and one As, it has 1 As at 1.82 Å and 2 Al at 1.99 Å, and one As atom has moved 0.8 Å away from it. At a charge of 0, it has 1 As at 1.83 Å and 2 Al at 1.94 Å, and one As atom has moved 0.8 Å away from it. At a charge of −1, with one unpaired electron and 52% of the atoms' spin on one C, it has 2 Al at 1.93 Å and 1 As at 1.91 Å, and one As atom has moved 0.9 Å away from it. At a charge of −2, it has 4 Al at 1.99 to 2.02 Å, and one As atom has moved 3.8 Å away from it, and two As have formed a bond of 2.44 Å.", "The defect's own relaxation in DD-RSH-CAM gained 0.02 eV at +2, 0.01 eV at +1, 0.01 eV at 0, 0.01 eV at −1 and 0.01 eV at −2.", "At a charge of −1 the defect can capture a hole from the valence-band top, which frees 0.97 eV. The atoms then move, by 5.2 amu^½ Å in mass-weighted distance, and give 0.38 eV to phonons, so the emission peaks at 0.59 eV. Of that relaxation, 0.03 eV is the correction for the cell's size, mostly for the ions' polarisation beyond it. The motion and its forces are only those within the cell. By the forces that set off that motion, the phonons' mean energy is 34 meV. That makes the band 0.27 eV wide at half its height in the cold, and 0.35 eV at 300 K. The two states' parabolas cross 0.23 eV up, which is the classical barrier to capture without light. Any error in DD-RSH-CAM's gap passes into these energies. Stiff modes rule the phonons' mean energy, and far softer ones the atoms' motion, so that Huang–Rhys factor can't be trusted. This hybrid's light, as it's calculated here, wasn't checked against measurement.", "That near the valence-band top, and at so high a charge, (+2/+1) may not lie in the gap at all, given the error of the correction for the cell's size. That near the conduction-band bottom, and at so high a charge, (−1/−2) may not lie in the gap at all, given the error of the correction for the cell's size.", "The charges +1 and −1 are stable by 0.11 eV at most, which is within this method's error, so they may not all be stable.", "At a charge of +2 it has in effect taken one Sb's site in the first supercell, so the atom without a site is the host's."]}, "run_times": ["HSE06 single point, with a search for lower states, in our DFT code, 2 runs (48 to 49 atoms): 81 to 352 s each on 8 vCPUs (AMD EPYC, Intel Xeon).", "HSE06 relaxation, with a search for lower states, in our DFT code, 6 runs (48 to 49 atoms): 138 to 1,158 s each on 8 vCPUs (AMD EPYC, Intel Xeon).", "HSE06 band edges of the host in our DFT code, 2 runs (4 atoms): 13 s each on 16 vCPUs (Intel Xeon).", "HSE06 relaxation of the host's own cell in our DFT code (4 atoms): 9 s on 8 vCPUs (AMD EPYC).", "DD-RSH-CAM single point, with a search for lower states, in our DFT code, 2 runs (48 to 49 atoms): 117 to 261 s each on 8 vCPUs (AMD EPYC).", "DD-RSH-CAM relaxation, with a search for lower states, in our DFT code, 6 runs (48 to 49 atoms): 205 to 1,755 s each on 8 vCPUs (AMD EPYC, Intel Xeon).", "DD-RSH-CAM band edges of the host in our DFT code, 2 runs (4 atoms): 14 to 16 s each on 16 vCPUs (Intel Xeon).", "DD-RSH-CAM relaxation of the host's own cell in our DFT code (4 atoms): 16 s on 8 vCPUs (Intel Xeon).", "HSE06 relaxation, with a search for lower states, in our DFT code, 2 runs (49 atoms): 14 to 20 s each on one H100.", "DD-RSH-CAM relaxation, with a search for lower states, in our DFT code, 2 runs (49 atoms): 19 s each on one H100.", "HSE06 single point of a reference in our DFT code (4 atoms): 16 s on 8 vCPUs (AMD EPYC).", "r²SCAN+rVV10 single point, with a search for lower states, in our DFT code, 5 runs (48 to 49 atoms): 29 to 101 s each on 8 vCPUs (AMD EPYC, Intel Xeon).", "r²SCAN+rVV10 single point of a reference in our DFT code (4 atoms): 4 s on 8 vCPUs (AMD EPYC).", "G₀W₀ of the host in our DFT code (4 atoms): 9 s on 16 vCPUs (AMD EPYC).", "G₀W₀ of a doped supercell in our DFT code, 2 runs (49 atoms): 55 to 99 s each on 16 vCPUs (AMD EPYC, Intel Xeon)."]}